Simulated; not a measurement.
{"formula": "Cu2CdSiSeS3", "space_group": "Cm", "property": "point defect", "of": {"defect": "Se vacancy"}, "method": {"name": "HSE06 supercell at one k-point, with the atoms held where r²SCAN left them after a search in PBEsol, and corrected for its size", "program": "VASP 6.6.1, with our DFT code for the band gap and the permittivities, and pydefect 0.10.1 for the correction", "known_error": "Seven anion vacancies' levels were 0.5 eV from measured ones on average."}, "notes": ["Charges from +2 to −2 were calculated, in a supercell of 48 atoms whose images lie 10.1 Å apart. There, at one mean-value k-point, away from Γ, VASP relaxed 14 defect structures with PBEsol, and then, with r²SCAN, the best at each charge that the defect held. A relaxation stops, often at its first step in the second functional, once it is predicted to gain under 4 meV more in the first or 8 meV in the second, and that gain is counted. One that runs out of steps may have up to 50 meV left. The size correction (after Kumagai and Oba) uses a static permittivity of 9.2 to 10.3 by axis.", "Only the nearest neighbours are listed, so longer bonds may be left out.", "The remaining notes are on the crystal's structure and ground state.", "r²SCAN puts Cu's and Ag's filled d levels too high, so such a compound's gap is typically 0.6 to 1.1 eV too narrow, and can close."], "structure": {"cell": {"a": 7.823, "b": 7.805, "c": 6.473, "beta": 126.49}, "sites": [["Cu", "4b", 0, 0.2357, 0], ["Cd", "2a", 0.4908, 0, 0.4784], ["Si", "2a", 0.9813, 0, 0.4806], ["Se", "2a", 0.3443, 0, 0.7537], ["S", "2a", 0.8945, 0, 0.7394], ["S", "4b", 0.3595, 0.2823, 0.2265]], "relaxed_in": "r²SCAN", "starting_structure": "a calculated one from the Open Quantum Materials Database"}, "values": {"host_band_gap_eV": 2.09, "stable_charges": [2, 0, -1], "transition_levels": [{"charges": "+2/0", "above_valence_band_eV": 0.33, "below_conduction_band_eV": 1.76}, {"charges": "0/-1", "above_valence_band_eV": 1.92, "below_conduction_band_eV": 0.17}]}, "ground_state": {"method": "r²SCAN", "program": "our DFT code", "energy_above_hull_meV_per_atom": 14, "magnetic_order": "none"}, "notes_on_the_results": {"notes": ["VASP then ran HSE06 on five of the defect's structures and on the perfect cell, with the atoms held. Those are the states that were stable in r²SCAN or might become so, and the hybrid hasn't tested any other charge. The valence-band top is the perfect cell's highest level, moved by r²SCAN's step from its k-point to the true top, and the gap of 2.1 eV is HSE06's by our DFT code.", "As the Fermi level rises through the gap, the defect's charge goes from +2 to 0, then −1. (+2/0) lies 0.33 eV above the valence-band top and 1.76 eV below the conduction-band bottom. It takes more than one electron at once (negative U), and there the charge +1 lies 0.59 eV higher. (0/−1) lies 1.92 eV above the valence-band top and 0.17 eV below the conduction-band bottom.", "Counting from the valence-band top, the study from r²SCAN's energies, in the same gap, has (+2/0) at 0.35 eV; (0/−1) at 1.86 eV.", "At a charge of +2, its nearest Si (at first 2.28 Å away) moves about 0.65 Å outwards, its 2 nearest Cu (at first 2.44 Å away) move about 0.5 Å outwards, and its nearest Cd (at first 2.63 Å away) moves about 0.6 Å outwards. At a charge of 0, one Cd atom nearby moves 1.1 Å towards the site, and then has 1 Si at 2.68 Å, 3 S at 2.68 to 3.23 Å and 2 Cu at 3.36 Å. At a charge of −1, with one unpaired electron and 52% of the atoms' spin on one Cd and one Si, one Cd atom nearby moves 1.7 Å towards the site, and then has 1 Si at 2.72 Å, 2 Cu at 2.84 to 2.93 Å and 2 S at 3.24 Å."]}, "run_times": {"this_property": ["Our DFT code, r²SCAN single point (8 atoms, 60 k-points): 7 s on 4 vCPUs (AMD EPYC 9R45).", "Our DFT code, HSE06 single point with band energies (8 atoms, 100 k-points, bands at 3 k-points): 95 s on 16 vCPUs (AMD EPYC).", "Our DFT code, r²SCAN single point with band energies (8 atoms, 128 k-points, bands at 4 k-points): 14 s on 4 vCPUs (AMD EPYC).", "Our DFT code, r²SCAN DFPT Γ-point phonons, permittivity and Born charges with their ground state (8 atoms, 128 k-points, further k-points of its own for the field's response): 3.9 min on 16 vCPUs (Intel Xeon).", "pydefect, finite-size charge corrections, 18 runs: 2 to 4 s each on 4 vCPUs (AMD EPYC), summing to 58 s.", "Its runs, timed or not, include those on the perfect crystal, and the semilocal search for the defect's structures."]}}